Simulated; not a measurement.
{"formula": "PbMoCl6", "space_group": "C2/c", "property": "orbital make-up of the electronic states", "method": {"name": "r²SCAN+U+rVV10 (U = 2.7 eV on Mo), with Löwdin's projections of the states", "program": "our DFT code", "known_error": "In our tests on eleven compounds of Cr to Ni, VASP's U, which acts on other orbitals than our DFT code's, gave the d states 1 to 9 points more of the valence edge, in one made the lowest empty state another band's, and moved the d states' centre up by up to 0.4 eV and the anion's p down by up to 0.6 in the five where those were compared, while another choice of orbitals often changes a share by 10 to 60% of itself."}, "notes": ["Our DFT code projects the states on free atoms' orbitals, made orthogonal by Löwdin's method, and our own script averages over energy, so counts and shares are approximate.", "A shell's centre is the mean energy of the middle 80% of its filled states, over all its element's atoms, and its marks are the means around their 10% and 90% points. Its count includes its share of the bonds, so a formally empty shell has one too.", "Energies are from the valence-band top, and states are counted down to −17 eV. A shell may have gaps between its marks, so its centre is a mean and needn't be a level. Weight in a distant band can pull a mark far out, and the centre too.", "The U lowers the filled states of the shell that it acts on and raises the empty ones, so these figures depend on its size.", "The shares of the highest filled and the lowest empty state are means over any states that are degenerate with them. Those within 0.3 eV can differ, since a flatter band nearby can outweigh that state.", "The rest of the states lies in shells that aren't named, such as most elements' outer s, or in no orbital, as between the atoms. Most metals' empty p shells aren't projected on, so their neighbours' counts and shares take in part of that weight.", "These states are calculated without spin–orbit coupling, which would split Pb 6p.", "The remaining notes are on the crystal's structure and ground state.", "r²SCAN+U+rVV10 can choose the wrong magnetic order, or give one to a crystal that really has none."], "caution": "The crystal's structure or ground state is in some doubt; see the notes after the results.", "values": {"filled_shells": {"Pb 6s": {"electrons_per_atom": 2.0, "centre_eV": -6.5, "lower_mark_eV": -7.4, "upper_mark_eV": -1.6}, "Pb 6p": {"electrons_per_atom": 1.2, "centre_eV": null, "lower_mark_eV": null, "upper_mark_eV": -1.4}, "Mo 4d": {"electrons_per_atom": 4.4, "centre_eV": null, "lower_mark_eV": null, "upper_mark_eV": -0.4}, "Cl 3p": {"electrons_per_atom": 5.4, "centre_eV": -2.26, "lower_mark_eV": -4.1, "upper_mark_eV": -0.9}}, "shares_within_0.3_eV_of_the_valence_band_top_percent": {"Cl 3p": 61, "Mo 4d": 33, "Pb 6s": 3, "Pb 6p": 2, "the rest": 1}, "shares_within_0.3_eV_of_the_conduction_band_bottom_percent": {"Mo 4d": 66, "Cl 3p": 31, "Pb 6p": 1, "the rest": 2}, "shares_of_the_highest_filled_state_percent": {"Cl 3p": 62, "Mo 4d": 32, "Pb 6s": 3, "Pb 6p": 2, "the rest": 1}, "shares_of_the_lowest_empty_state_percent": {"Mo 4d": 68, "Cl 3p": 29, "Pb 6p": 1, "the rest": 2}}, "structure": {"cell": {"a": 9.847, "b": 8.295, "c": 10.033, "beta": 88.84}, "sites": [["Pb", "4e", 0, 0.0242, 0.25], ["Mo", "4c", 0.25, 0.25, 0], ["Cl", "8f", 0.0351, 0.3276, 0.0877], ["Cl", "8f", 0.1719, 0.2824, 0.7787], ["Cl", "8f", 0.1767, 0.0301, 0.5016]], "relaxed_in": "r²SCAN+U+rVV10 (U = 2.7 eV on Mo)", "starting_structure": "a calculated one from the Alexandria database"}, "ground_state": {"method": "r²SCAN+U+rVV10", "program": "our DFT code", "energy_above_hull_meV_per_atom": 1, "magnetic_order": "antiferromagnetic"}, "notes_on_the_results": {"notes": ["Part of Pb 6p lies far down, among the s bands, which pull its lower mark down to −14.7 eV, and can pull its centre too, which comes out at −4.70 eV, so neither is given as a value.", "Part of Mo 4d lies far down, among the s bands, which pull its lower mark down to −8.1 eV, and can pull its centre too, which comes out at −3.35 eV, so neither is given as a value.", "The remaining notes are on the crystal's structure and ground state.", "The crystal's relaxation moved far from the starting structure.", "The electrons with a U may settle in several states, and this is the lowest that a search found in this cell.", "The gap in r²SCAN+U+rVV10 may be too narrow, but a U on Mo or W can also open a gap in a crystal that is really a metal."]}, "run_times": {"this_property": ["Our DFT code, r²SCAN+U+rVV10 single point with density of states (16 atoms, 48 k-points, 486-point k-mesh for the density of states, spin-polarised): 3.0 min on 16 vCPUs (Intel Xeon)."]}}